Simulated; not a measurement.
{"formula": "Rb5CeO4", "space_group": "Cmmm", "property": "plasma frequency and Fermi velocity", "method": {"name": "r²SCAN+rVV10", "program": "The DFT code and BoltzTraP2 26.3.1", "known_error": "In our tests on 28 metals, its plasma frequencies missed the measured ones by 13% in the median and were mostly too high, most of all in the magnets Fe and FeSn, at 1.7 and 2.6 times the measured."}, "notes": ["BoltzTraP2 interpolated the bands from 533 irreducible k-points. The sums over the Fermi surface are at 300 K, without spin–orbit coupling. The plasma frequency is Drude's, unscreened. All electrons are taken to have one mean free path λ, which isn't calculated. Correlations that make electrons heavier are left out.", "Where Ce's 4f states lie at the Fermi level, their correlation can make the real velocity and plasma frequency far lower.", "The remaining notes are on the crystal's structure and ground state.", "r²SCAN leaves the 4f electron of trivalent Ce at the Fermi level, which can make an insulator a metal. A partly filled 4f shell has several states in r²SCAN, and a calculation can end in one that is up to 0.1 eV per atom above the lowest."], "caution": "Some of these results are doubtful; see the notes after them.", "structure": {"cell": {"a": 3.726, "b": 20.364, "c": 7.685}, "sites": [["Rb", "2a", 0, 0, 0], ["Rb", "8n", 0, 0.3617, 0.2715], ["Ce", "2d", 0, 0, 0.5], ["O", "4j", 0, 0.1054, 0.5], ["O", "4l", 0, 0.5, 0.2982]], "relaxed_in": "r²SCAN+rVV10", "starting_structure": "a calculated one from the Alexandria database"}, "values": {"plasma_frequency_eV": 1.18, "rms_fermi_velocity_1e5_m_per_s": 4.1, "resistivity_times_mean_free_path_1e-16_ohm_m2": 146, "lowest_plasma_frequency_eV": 0.29, "highest_plasma_frequency_eV": 1.97, "resistivity_times_mean_free_path_along_best_axis_1e-16_ohm_m2": 52.3, "resistivity_times_mean_free_path_along_worst_axis_1e-16_ohm_m2": null}, "ground_state": {"method": "r²SCAN+rVV10", "program": "dft", "energy_above_hull_meV_per_atom": 40, "magnetic_order": "none"}, "notes_on_the_results": {"notes": ["The plasma frequency is 1.97 eV along a, 0.44 along b and 0.29 along c, with a root mean square of 1.18. On their own k-mesh, these sums have 0.092 states per eV and atom at the Fermi level.", "The resistivity times λ is 52.3 × 10⁻¹⁶ Ω m² along a, 1000 along b and 2300 along c, with a harmonic mean of 146. A product of over 999 isn't given as a value, since it is only rough, and the k-mesh's noise can make it far too low.", "Its free electrons move almost only along one direction. Such a metal often opens a gap by a Peierls distortion, which needs a larger cell or less symmetry than the relaxation allows.", "The remaining notes are on the crystal's structure and ground state.", "The crystal's relaxation began in space group C2/m with 10 atoms in the primitive cell, and ended within 0.03 Å of the higher symmetry of space group Cmmm."]}, "run_times": {"this_property": ["r²SCAN+rVV10 single point with band energies, 5 runs (10 atoms, 144 k-points): from 6 s (bands at 80 k-points) to 30 s (bands at 320 k-points) on 16 vCPUs, summing to 82 s.", "BoltzTraP2, band interpolation and Boltzmann transport, 3 runs (10 atoms): from 2 s (3 bands, 80 irreducible k-points) to 3 s (2 bands, 533 irreducible k-points) on 4 vCPUs (AMD EPYC), summing to 7 s.", "Together these used 22 vCPU-minutes."]}}